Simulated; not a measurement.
{"formula": "La2Cu6P5", "space_group": "I4/mmm", "property": "plasma frequency and Fermi velocity", "method": {"name": "r²SCAN", "program": "The DFT code and BoltzTraP2 26.3.1", "known_error": "In our tests on 28 metals, its plasma frequencies missed the measured ones by 13% in the median and were mostly too high, most of all in the magnets Fe and FeSn, at 1.7 and 2.6 times the measured."}, "notes": ["BoltzTraP2 interpolated the bands from 1872 irreducible k-points. The sums over the Fermi surface are at 300 K, without spin–orbit coupling. The plasma frequency is Drude's, unscreened. All electrons are taken to have one mean free path λ, which isn't calculated. Correlations that make electrons heavier are left out."], "structure": {"cell": {"a": 3.883, "c": 28.071}, "sites": [["La", "4e", 0, 0, 0.1496], ["Cu", "4d", 0, 0.5, 0.25], ["Cu", "8g", 0, 0.5, 0.0486], ["P", "2a", 0, 0, 0], ["P", "4e", 0, 0, 0.2973], ["P", "4e", 0, 0, 0.4057]], "relaxed_in": "r²SCAN", "starting_structure": "a calculated one, made by putting other elements into a structure from the Materials Project or the Crystallography Open Database and relaxing it with the learned potential PET-OMat"}, "values": {"plasma_frequency_eV": 3.67, "rms_fermi_velocity_1e5_m_per_s": 4.85, "resistivity_times_mean_free_path_1e-16_ohm_m2": 19.0, "lowest_plasma_frequency_eV": 3.62, "highest_plasma_frequency_eV": 3.76, "resistivity_times_mean_free_path_along_best_axis_1e-16_ohm_m2": 18.7, "resistivity_times_mean_free_path_along_worst_axis_1e-16_ohm_m2": 19.7}, "ground_state": {"method": "r²SCAN", "program": "dft", "energy_above_hull_meV_per_atom": 10, "magnetic_order": "none"}, "notes_on_the_results": {"notes": ["The plasma frequency is 3.62 eV in the ab plane and 3.76 along c, with a root mean square of 3.67. On their own k-mesh, these sums have 0.36 states per eV and atom at the Fermi level.", "The resistivity times λ is 18.7 × 10⁻¹⁶ Ω m² in the ab plane and 19.7 along c, with a harmonic mean of 19.0."]}, "run_times": {"this_property": ["r²SCAN single point with band energies (13 atoms, 200 k-points, bands at 51 k-points): 22 s on 4 vCPUs (AMD EPYC).", "r²SCAN single point with band energies, 9 runs (13 atoms, 200 k-points): from 12 s (bands at 119 k-points) to 34 s (bands at 936 k-points) on 16 vCPUs (AMD EPYC), summing to 3.5 min.", "BoltzTraP2, band interpolation and Boltzmann transport, 5 runs (13 atoms, 5 bands): from 4 s (51 irreducible k-points) to 33 s (1,872 irreducible k-points) on 4 vCPUs (AMD EPYC), summing to 54 s.", "Together these used 61 vCPU-minutes."]}}